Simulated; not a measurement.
{"formula": "Ba2Sr3CaTe6", "space_group": "C2/m", "property": "effective masses", "method": {"name": "r²SCAN+rVV10 without spin–orbit coupling or phonons, as the bare bands' conductivity masses, averaged over each edge's carriers at 300 K", "program": "The DFT code and BoltzTraP2 26.3.1", "known_error": "In our tests against HSE06 with spin–orbit coupling, r²SCAN's mean masses were 8% off for the electrons of 12 semiconductors and 13% off for the holes of nine, which were mostly too light."}, "notes": ["A carrier's mass is the harmonic mean over directions.", "The distance to the next band is the least at one k-point, among the states within 0.1 eV of the edge.", "Spin–orbit coupling on its heavy atoms can change the masses markedly.", "Coordinates of k are in the reciprocal axes of the conventional cell.", "The remaining notes are on the crystal's structure and ground state.", "The gap in r²SCAN+rVV10 is typically 20 to 30% too narrow, by our tests.", "With spin–orbit coupling a gap in r²SCAN+rVV10 is usually too narrow, so it needn't be nearer the real one than the gap without."], "structure": {"cell": {"a": 20.764, "b": 4.764, "c": 9.545, "beta": 103.29}, "sites": [["Ba", "4i", 0.3351, 0, 0.1694], ["Sr", "2a", 0, 0, 0], ["Sr", "4i", 0.3324, 0, 0.6644], ["Ca", "2c", 0, 0, 0.5], ["Te", "4i", 0.163, 0, 0.5723], ["Te", "4i", 0.1637, 0, 0.0914], ["Te", "4i", 0.4962, 0, 0.7387]], "relaxed_in": "r²SCAN+rVV10", "starting_structure": "a calculated one from the Alexandria database"}, "values": {"electron_mass_mₑ": 0.37, "electron_masses_by_direction_mₑ": {"along b": 0.34, "along c": 0.34, "normal to the bc plane": 0.46}, "electron_density_of_states_mass_mₑ": 0.74, "effective_density_of_conduction_states_at_300_K_per_cm3": 1.6e+19, "conduction_bottom_at": "zone-boundary point k = (1, 0, 0)", "distance_to_the_next_conduction_band_eV": 0.46, "hole_mass_mₑ": 0.68, "hole_masses_by_direction_mₑ": {"at 6° from the normal to the bc plane": 0.65, "along b": 0.68, "at 6° from c": 0.7}, "hole_density_of_states_mass_mₑ": 1.1, "effective_density_of_valence_states_at_300_K_per_cm3": 2.9e+19, "valence_top_at": "Γ", "distance_to_the_next_valence_band_eV": 0.0}, "ground_state": {"method": "r²SCAN+rVV10", "program": "dft", "energy_above_hull_meV_per_atom": 24, "magnetic_order": "none"}, "run_times": {"this_property": ["r²SCAN+rVV10 single point with band energies, 6 runs (12 atoms, 24 k-points): from 13 s (bands at 40 k-points) to 34 s (bands at 259 k-points) on 16 vCPUs (AMD EPYC), summing to 2.9 min.", "BoltzTraP2, band interpolation and Boltzmann transport (12 atoms, 7 bands, 776 irreducible k-points): 31 s on 4 vCPUs (AMD EPYC).", "Together these used 48 vCPU-minutes."]}}